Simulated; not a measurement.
{"reaction": "SiH3(NiPr2) → SiH4 + iPrN=CMe2", "what": "β-Hydride elimination from NiPr2 in (diisopropylamino)silane (DIPAS), in the gas", "ligands": {"NiPr2": "diisopropylamido"}, "about": "Each species is calculated as one uncharged molecule in vacuum, in its lowest form found, whatever its form in a real solid, liquid or vapour. Molecules are chosen to fill series, and some have never been made.", "series": ["β-Hydride elimination from NiPr2 in MH3(NiPr2), in the gas", "β-Hydride elimination from X in SiH3X, in the gas", "β-Hydride elimination from NiPr2 in Si(NiPr2)Z3, in the gas"], "method": {"program": "Our DFT code, in Gaussian basis sets, with all electrons and scalar relativity (X2C).", "structures": "Shapes, conformers and spins were searched with the learned potential OrbMol-v2. The lowest few of each spin were then relaxed in PBE0-D3(BJ), which also gave the harmonic vibrations. That used x2c-TZVPPall on C and H, and the energies' basis on other atoms.", "energies": "Single points on those structures, each with a search for lower electronic states, in x2c-TZVPPall (quadruple zeta from K on) with added diffuse functions, and with no counterpoise correction. Open shells are unrestricted, and so is a singlet where that lowers it. Each species has the spin that is lowest in ωB97M-V, which is the main method. ωB97M(2) is a double hybrid.", "CCSD(T)": "On restricted Hartree–Fock orbitals, in x2c-TZVPPall, plus MP2's change on going to x2c-QZVPPall with added diffuse functions. Hf to Hg instead have cc-pwCVTZ-PP and cc-pwCVQZ-PP, with core potentials. The valence is correlated, with any shells just under it, and the rest is frozen. It isn't extrapolated to a complete basis.", "ωB97M-V in PySCF": "A repeat in a second code, PySCF, on the same structures, in def2-TZVPPD, which has core potentials beyond Kr and otherwise no relativity.", "thermal_terms": "An ideal gas at 1 bar, of rigid rotors with PBE0-D3(BJ)'s unscaled harmonic vibrations. The entropy of modes under about 100 cm⁻¹ is damped by Grimme's formula. Only one conformer counts, so entropies and free energies of floppy molecules are rough. All the methods share these terms, and the spin–orbit shift.", "charges_and_bond_orders": "Intrinsic charges and spin populations come from our DFT code's own form of intrinsic atomic orbitals, and bond orders are Wiberg–Mayer indices in similar orbitals.", "spin_orbit_coupling": "Only degenerate radicals' first-order lowering is counted, from their PBE0 orbitals, or for a free atom from our DFT code's built-in PBE atom."}, "check_against_measurements": "This kind of step is unchecked, as the check had no such case. On 16 measured enthalpies of reductive elimination (of H2, CH4, SiH4 or a halogen, mostly from groups 13 and 14), ωB97M-V is off by a mean of 11 kJ/mol (3.7%), and passes the marks that were set beforehand.", "check_of_the_search": "Of 139 random reactions that were searched again, with 2.5 times the effort and other random starts, 0 of 263 species and 2 of 32 saddles came out over 4 kJ/mol lower. The largest fall in a barrier was 41 kJ/mol (13%). The reaction enthalpies moved by a mean of 0.1 kJ/mol (0.04%). That leaves out 1 whose repeat hadn't ended.", "products_less_reactants": {"enthalpy_at_298_K_kJ_per_mol": {"ωB97M-V": 107.8, "PBE0-D3(BJ)": 111.0, "r²SCAN-D4": 101.1, "ωB97M(2)": 105.5, "CCSD(T)": 104.4, "ωB97M-V in PySCF": 108.6}, "agreement": "The 6 values agree on its sign. They span 10 kJ/mol, or 9% of ωB97M-V's.", "its_parts_kJ_per_mol": {"ωB97M-V electronic energy": 125.6, "spin–orbit shift": 0.0, "PBE0-D3(BJ) zero-point energy": -22.3, "heating to 298 K": 4.4}, "PBE0-D3(BJ)_entropy_at_298_K_J_per_mol_K": 157, "ωB97M-V_Gibbs_energy_at_1_bar_kJ_per_mol": {"298 K": 61, "500 K": 29, "700 K": -2}, "D3(BJ)_dispersion's_part_of_PBE0's_value_kJ_per_mol": 18.3}, "barrier": {"path": "One step, in the reactant's spin, in which a hydrogen moves from the ligand's β carbon to the centre, through a four-membered ring. No other mechanism was searched, and one may be faster.", "search": "It's the lowest found in 24 tries with the learned potential OrbMol-v2, refined in PBE0-D3(BJ). It was followed downhill to both sides in PBE0-D3(BJ) too.", "check_against_measurements": "This reaction counts as unchecked, as the check had too few cases like it. A check on 9 measured activation energies (of β-hydride elimination from alkyls of B, Al and Ga, and of the decay of SiH4, Si2H6 and GeH4) missed its marks, as only 5 gave a saddle in PBE0. With ωB97M-V added for such saddles, 9 of the same cases give one, and ωB97M-V is off by a mean of 10 kJ/mol (6.3%), and most on Si2H6, whose saddle lies under its products. Its changes between like molecules are 83% off, and too few are clear for a verdict.", "from_the_separate_reactants_to_the_saddle_without_tunnelling": {"enthalpy_at_298_K_kJ_per_mol": {"ωB97M-V": 291.4, "PBE0-D3(BJ)": 279.3, "r²SCAN-D4": 269.6, "ωB97M(2)": 296.2, "CCSD(T)": 296.6, "ωB97M-V in PySCF": 291.5}, "agreement": "The 6 values agree on its sign. They span 27 kJ/mol, or 9% of ωB97M-V's.", "its_parts_kJ_per_mol": {"ωB97M-V electronic energy": 309.7, "spin–orbit shift": 0.0, "PBE0-D3(BJ) zero-point energy": -17.1, "heating to 298 K": -1.3}, "PBE0-D3(BJ)_entropy_at_298_K_J_per_mol_K": -11, "ωB97M-V_Gibbs_energy_at_1_bar_kJ_per_mol": {"298 K": 295, "500 K": 296, "700 K": 297}, "D3(BJ)_dispersion's_part_of_PBE0's_value_kJ_per_mol": -0.4}, "saddle_in_PBE0-D3(BJ)": {"imaginary_wavenumber_cm⁻¹": 702, "breaking": [{"bond": "C–H", "length_Å": 1.992, "order": 0.15}, {"bond": "Si–N", "length_Å": 1.858, "order": 0.6}], "forming": [{"bond": "Si–H", "length_Å": 1.696, "order": 0.48}], "moving_hydrogen's_intrinsic_charge_e": -0.29, "centre's_intrinsic_charge_e": 0.64, "atoms_Å": "Si 0.000 0.000 0.000; H -0.805 -0.976 -0.795; H -0.483 1.403 0.259; H -0.332 -0.530 1.399; C 1.253 -3.007 -0.002; C 2.177 -1.920 0.522; C 2.282 -1.957 2.040; N 1.763 -0.579 0.103; C 2.411 0.118 -0.813; C 2.511 1.604 -0.715; C 3.416 -0.507 -1.722; H 0.251 -2.892 0.413; H 1.173 -2.972 -1.090; H 1.633 -3.989 0.286; H 3.179 -2.092 0.119; H 1.306 -1.781 2.491; H 2.967 -1.188 2.401; H 2.651 -2.932 2.365; H 0.586 0.516 -1.505; H 3.483 1.825 -0.250; H 1.729 2.034 -0.094; H 2.492 2.070 -1.698; H 3.205 -1.553 -1.930; H 3.430 0.051 -2.659; H 4.418 -0.426 -1.288"}}, "rates": {"method": "Transition-state theory for this one path, with no tunnelling or recrossing. It's capped where the step or its reverse would outrun the collisions of hard spheres 5 Å across. It's the forward rate alone, in the high-pressure limit, so a small molecule at a reactor's pressure can be far slower, and a surface far faster. The rates aren't checked against measurements, and an error of 10 kJ/mol changes one 8-fold at 300 °C. The methods share their entropies, whose error can be tenfold too, and isn't in the spread.", "200 °C": {"log10_of_the_rate_per_s": {"ωB97M-V": -19.7, "PBE0-D3(BJ)": -18.3, "r²SCAN-D4": -17.3, "ωB97M(2)": -20.2, "CCSD(T)": -20.2}, "spread_across_methods_in_powers_of_ten": 3.0, "in_ωB97M-V": {"set_by": "the saddle", "ΔH_kJ_per_mol": 291, "log10_of_the_prefactor_of_exp(−ΔH/RT)_per_s": 12.5}}, "300 °C": {"log10_of_the_rate_per_s": {"ωB97M-V": -13.9, "PBE0-D3(BJ)": -12.8, "r²SCAN-D4": -11.9, "ωB97M(2)": -14.4, "CCSD(T)": -14.4}, "spread_across_methods_in_powers_of_ten": 2.5, "in_ωB97M-V": {"set_by": "the saddle", "ΔH_kJ_per_mol": 291, "log10_of_the_prefactor_of_exp(−ΔH/RT)_per_s": 12.6}}, "400 °C": {"log10_of_the_rate_per_s": {"ωB97M-V": -9.9, "PBE0-D3(BJ)": -9.0, "r²SCAN-D4": -8.2, "ωB97M(2)": -10.3, "CCSD(T)": -10.3}, "spread_across_methods_in_powers_of_ten": 2.1, "in_ωB97M-V": {"set_by": "the saddle", "ΔH_kJ_per_mol": 291, "log10_of_the_prefactor_of_exp(−ΔH/RT)_per_s": 12.7}}}, "species": [{"species": "SiH3(NiPr2)", "name": "(diisopropylamino)silane (DIPAS)", "formula": "C6H17NSi", "spin": "singlet", "starts_relaxed": {"by the learned potential": 32, "by DFT, until clearly higher": 2}, "in_PBE0-D3(BJ)": {"bonds_to_the_centre": [{"ligand": "H", "count": 2, "distances_Å": {"Si–H": 1.496}, "bond_order": 0.89, "relaxed_force_constant_N_per_m": 265, "ligand's_intrinsic_charge_e": -0.17}, {"ligand": "H", "count": 1, "distances_Å": {"Si–H": 1.486}, "bond_order": 0.94, "relaxed_force_constant_N_per_m": 278, "ligand's_intrinsic_charge_e": -0.14}, {"ligand": "NiPr2", "count": 1, "distances_Å": {"Si–N": 1.716}, "bond_order": 0.9, "relaxed_force_constant_N_per_m": 426, "ligand's_intrinsic_charge_e": -0.32}], "angles_degrees": {"H–Si–H": [107, 110], "H–Si–N": [108, 110, 115]}, "centre's_charge_e": {"intrinsic": 0.76, "Bader": 2.83}, "dipole_moment_D": 1.33, "highest_filled_level_eV": -6.21, "orbital_gap_eV": 5.99, "zero_point_energy_kJ_per_mol": 578.1, "entropy_at_298_K_J_per_mol_K": 434, "strongest_harmonic_infrared_bands_[cm⁻¹,km/mol]": [[972, 317], [1230, 185], [2152, 162], [2212, 210], [3123, 121]], "atoms_Å": "Si 0.000 0.000 0.000; H -0.623 -0.753 -1.132; H -0.456 1.410 -0.116; H -0.522 -0.604 1.254; C 2.022 -2.450 0.232; C 2.494 -1.065 0.655; C 2.511 -0.926 2.171; N 1.716 0.002 0.026; C 2.427 0.915 -0.865; C 3.494 1.716 -0.129; C 2.999 0.220 -2.096; H 0.997 -2.633 0.566; H 2.048 -2.557 -0.853; H 2.651 -3.228 0.672; H 3.524 -0.954 0.304; H 1.504 -1.030 2.580; H 2.892 0.053 2.463; H 3.140 -1.694 2.628; H 1.678 1.633 -1.218; H 4.287 1.069 0.253; H 3.057 2.252 0.714; H 3.959 2.442 -0.800; H 2.214 -0.308 -2.641; H 3.460 0.944 -2.771; H 3.768 -0.507 -1.821"}}, {"species": "SiH4", "name": "silane", "formula": "H4Si", "spin": "singlet", "starts_relaxed": {"by the learned potential": 16, "by DFT, until clearly higher": 3}, "in_PBE0-D3(BJ)": {"bonds_to_the_centre": [{"ligand": "H", "count": 4, "distances_Å": {"Si–H": 1.484}, "bond_order": 0.98, "relaxed_force_constant_N_per_m": 286, "ligand's_intrinsic_charge_e": -0.11}], "angles_degrees": {"H–Si–H": [109]}, "centre's_charge_e": {"intrinsic": 0.46, "Bader": 2.68}, "dipole_moment_D": 0.0, "highest_filled_level_eV": -9.85, "orbital_gap_eV": 9.75, "zero_point_energy_kJ_per_mol": 81.3, "entropy_at_298_K_J_per_mol_K": 205, "strongest_harmonic_infrared_bands_[cm⁻¹,km/mol]": [[904, 364], [2238, 315]], "atoms_Å": "Si 0.000 0.000 0.000; H -0.189 -1.051 -1.030; H -1.316 0.583 0.359; H 0.622 -0.597 1.207; H 0.883 1.065 -0.537"}}, {"species": "iPrN=CMe2", "name": "N-isopropyl-2-propanimine", "formula": "C6H13N", "smiles": "CC(C)=NC(C)C", "spin": "singlet"}], "run_times": ["search over shapes, conformers and spins, with the learned potential OrbMol-v2, 3 runs (5 to 25 atoms): 9 to 113 s each on 4 vCPUs (AMD EPYC).", "PBE0-D3(BJ) relaxations and vibrations, in our DFT code, 2 runs (20 to 25 atoms): 37 to 75 s each on 8 vCPUs (AMD EPYC).", "single points in four functionals, with PBE0's charges and bond orders, in our DFT code, 3 runs (20 to 25 atoms): 65 to 120 s each on 8 vCPUs (AMD EPYC).", "PBE0-D3(BJ) relaxations and vibrations, in our DFT code (5 atoms): 13 s on 4 vCPUs (AMD EPYC).", "single points in four functionals, with PBE0's charges and bond orders, in our DFT code (5 atoms): 12 s on 4 vCPUs (AMD EPYC).", "CCSD(T) in a triple-zeta basis, and MP2 in a quadruple-zeta one, in our DFT code, 2 runs (25 atoms): 213 to 266 s each on 32 vCPUs (AMD EPYC).", "CCSD(T) in a triple-zeta basis, and MP2 in a quadruple-zeta one, in our DFT code (5 atoms): 3 s on 4 vCPUs (AMD EPYC).", "CCSD(T) in a triple-zeta basis, and MP2 in a quadruple-zeta one, in our DFT code (20 atoms): 142 s on 16 vCPUs (AMD EPYC).", "search for the saddle point, with the learned potential OrbMol-v2 (25 atoms): 505 s on 4 vCPUs (AMD EPYC).", "PBE0-D3(BJ) saddle search and vibrations, in our DFT code (25 atoms): 218 s on 8 vCPUs (AMD EPYC)."]}